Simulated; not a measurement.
{"formula": "Rb4CoH6", "space_group": "Im-3m", "property": "optical response and colour of a metal", "method": {"name": "r²SCAN", "program": "dft", "known_error": "In our tests on 21 metals, its reflectance near 633 nm missed the measured one by 4 percentage points in the median, but by 19 to 28 in copper, TiN and AuAl₂, and in an earlier test by 38 in VN."}, "notes": ["The spectrum is that of independent particles, without local fields or spin–orbit coupling. The free electrons' damping isn't calculated, but taken as 0.1 eV. The transitions between bands are smeared by 0.1 eV, and their lifetimes, which would smooth peaks and dips, are left out.", "A reflectance is a flat surface's at normal incidence, and the colour is that of its mirror reflection in daylight. They and ε are means over polarisations. The film is free-standing and has that mean ε, and the sunlight is AM1.5G. The sphere is far smaller than the wavelength, and a value for a range is a mean over photon energy. The dip is the lowest clear local minimum from 390 to 750 nm, and its place is only rough.", "The lowest plasmon is taken as the first energy at which ε₁ rises through zero with an ε₂ under 2, or under 5 if that zero is sharp. The strongest peak of energy loss can lie far higher.", "The remaining notes are on the crystal's structure and ground state.", "r²SCAN puts the magnetic metals Cr, Fe and Co too low in energy beside many of their compounds, so this crystal's energy above the hull may be too high."], "structure": {"cell": {"a": 8.095}, "sites": [["Rb", "8c", 0.25, 0.25, 0.25], ["Co", "2a", 0, 0, 0], ["H", "12e", 0.194, 0, 0]], "relaxed_in": "r²SCAN", "starting_structure": "a calculated one, made by putting other elements into a structure from the Materials Project or the Crystallography Open Database and relaxing it with the learned potential PET-OMat"}, "values": {"unscreened_plasma_energy_of_free_electrons_eV": 2.22, "lowest_plasmon_eV": 1.3, "interband_onset_eV": 0.5, "width_of_clear_window_above_plasmon_eV": 0.17, "reflectance_percent": {"450 nm": 4, "550 nm": 1, "633 nm": 3, "650 nm": 2}, "permittivity_at_633_nm": {"ε1": 1.6, "ε2": 0.63}, "dip_in_reflectance": {"wavelength_nm": 690, "reflectance_percent": 0}, "interband_ε2": {"0.5 eV": 1.0, "0.75 eV": 1.2, "1 eV": 0.71, "1.25 eV": 0.58, "1.5 eV": 1.1, "2 eV": 0.68, "3 eV": 0.09, "5 eV": 0.67}, "colour_CIELAB": {"L*": 16, "a*": 13, "b*": -12, "C*": 18}, "sunlight_absorbed_by_an_opaque_piece_percent": 79, "daylight_through_a_10_nm_film_percent": 95, "absorption_of_a_small_sphere_in_water_um2_per_um3": {"400 to 700 nm": 2.8, "700 to 1350 nm": 16}, "mean_interband_ε2_from_800_to_2500_nm": 0.91}, "ground_state": {"method": "r²SCAN", "program": "dft", "energy_above_hull_meV_per_atom": 70, "magnetic_order": "none"}, "notes_on_the_results": {"notes": ["With the transitions between bands, the lowest plasmon lies at 1.30 eV, where the mean ε₁ rises through zero and ε₂, with the free electrons' part, is 0.84.", "Up to 8 eV, the mean ε₂ of the transitions between bands has 5 peaks, of which the lowest in energy and the most prominent are 1.4 at 0.7 eV, 1.1 at 1.5 eV, 3.1 at 4.0 eV and 3.8 at 5.4 eV. It first reaches 1 at 0.50 eV. It stays under 1 from the plasmon up to 1.47 eV, which is a clear window of 0.17 eV.", "Between 0.5 and 5 eV, a small sphere of it in water absorbs with its most prominent peak at 0.91 eV, where its cross-section for each volume is 62 μm² per μm³ and ε is −3.2 + 1.5i. The sphere's plasmon needs ε₁ near −3.5 and a small ε₂.", "The remaining notes are on the crystal's structure and ground state.", "The ground state's Fermi level lies about 1.1 eV above a gap of about 0.3 eV, with 1 electron between them for every 11 atoms."]}, "run_times": {"this_property": ["r²SCAN single point with independent-particle optics (11 atoms, 6×6×6 k-mesh, 109 bands, k·p interpolation between the k-points): 38 s on 4 vCPUs (Intel Xeon)."]}}